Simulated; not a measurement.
{"property": "core-level binding energies and their shifts (XPS)", "surface": "hydroxylated monoclinic HfO₂(001), with 7.6 bridging OH per nm²", "species": "Sn(NMe2)4 (tetrakis(dimethylamido)tin), after a reaction on the surface. It has become C8H25N4Sn (with H from the slab, bonded to the surface's Hf and O). Within the slab 1 O–H bond opened.", "structure_from": "r²SCAN+rVV10 in our DFT code relaxed it, after a search with a learned potential. That search was for the whole adsorbate and met this product on the way, so other products may lie lower, and the barrier to it wasn't calculated. In that functional it lies at -2.54 eV from the clean slab and the free adsorbate.", "series": ["Core levels of the products of the adsorption of the compounds M(NMe2)4 on hydroxylated monoclinic HfO₂(001), with 7.6 bridging OH per nm², changing the central atom M", "Core levels of the products of the adsorption of Sn(NMe2)4 on hydroxylated HfO₂, changing its form and face", "Core levels of the products of the adsorption of Sn(NMe2)4 on monoclinic HfO₂(001), changing how the surface is ended"], "slab": "The slab was cut from the bulk crystal, with 4 trilayers, of which the lowest is held. Water was split on it, at places that were sought with the learned potential PET-MAD and ranked in r²SCAN+rVV10. Its back has the same ending, which is held too. Here its cell has 40 H, 72 O, 32 Hf, Sn, 8 C and 4 N in all, on 1.06 nm², which makes 0.95 of the added species per nm².", "definition": "A binding energy is the energy that takes one electron out of that atom's core shell, with the other electrons relaxed and the nuclei held, as in the main line of an X-ray photoelectron spectrum (XPS). It counts from the clean face's vacuum level, with the substrate's own lines held where they are on the clean face, as spectra are aligned in practice. A measured spectrum counts from the sample's Fermi level, and so lies several eV lower, so it's the distances between the lines here, the substrate's included, that compare with one. A shift is this line less the other, so that a positive one is a higher binding energy. Its initial-state part is the change in the depth of the shell's Kohn–Sham level without a hole, and its final-state part is the rest, which is negative where the hole is better screened. Satellites, multiplets and vibrations are left out.", "method": "Plane-wave PAW DFT in VASP 6.6.1, in r²SCAN, HSE06 and PBEsol, all on that one structure, with a cutoff of 450 eV, real-space projectors, Gaussian smearing of 0.05 eV, the Γ point, and the Coulomb kernel cut off across the vacuum. The PAW files are H, O, Hf_sv_GW, Sn_d, C and N_GW. Each energy is the difference of two self-consistent total energies, with and without the hole (ΔSCF). The hole is spherical and has no spin, and the rest of the core is frozen. The runs have no spin. The electron leaves the slab. Our own classical correction turns the thin slab, with a hole in every cell, into a thick solid with one hole. It treats the hole as a charge in a layered dielectric (after Komsa and Pasquarello, Phys. Rev. Lett. 110, 095505, 2013), whose permittivity is the slab's own answer to a field in r²SCAN. With a hole the bands' fillings are held, with few or no empty bands, so VASP's warnings of too few bands and of their order are expected. The energy is minimised until a step gains under 3 meV, or for at most 16 steps (twice, if those still gain over 30), in PBEsol from the ground state's orbitals, and then in each other functional from the last one's. That aims at the state which grows out of the ground state, though where the hole pulls an empty level down, electrons can drift into it. Charges are Bader's, from critic2, and count the hole's own. They're only a rough guide to a shift, since a hole makes its atom's basin swell, and the border between two atoms of one element moves easily. So a species' gain of Bader electrons overstates what the hole draws from the slab, most of all where its atom is bonded to the surface. A bond here is a distance within about 0.4 Å of the sum of two covalent radii.", "scale": "The calculation gives only differences, so each functional is made to match one measured line of each element, which no shift depends on: Sn 3d5/2 at 484.9 eV from the Fermi level in white tin (as given by the X-Ray Data Booklet), with HSE06 made to match r²SCAN on SnMe4 gas instead; N 1s at 405.52 eV in NH3 gas (as given by Jana and Herbert, 2023); C 1s at 290.84 eV in CH4 gas (as given by Wang and Chong, 2025); Hf 4f7/2 at 14.2 eV from the Fermi level in hafnium (as given by the X-Ray Data Booklet), with HSE06 made to match r²SCAN on HfCl4 gas instead; O 1s at 539.9 eV in H2O gas (as given by Ozaki et al., 2016). ", "known_errors": "Our lab check was on OH, water and small molecules on oxides, half of them on TiO₂. r²SCAN missed 14 measured shifts between two lines of one element in one sample by 0.30 eV on average, or 11% of their mean size (HSE06 by 0.31 eV and PBEsol by 0.29 eV), and by 1.1 at most, and had the right sign in 14 of the 14 of 0.2 eV or more. It missed 4 distances between lines of unlike elements by 0.34 eV on average, or 0.16% (HSE06 by 0.26 eV and PBEsol by 0.53 eV), and by 0.5 at most. That met our own marks. It had no case like this one, with such a species on this sort of substrate, so these values' errors may be larger. A transition metal's own line in a compound is less sure: r²SCAN missed 6 measured shifts of Ti, Cr, Fe and Co between gases by 0.45 eV on average, or 18% (HSE06 by 0.30 eV). The scale of Sn and Hf is set in a metallic crystal, and carries over to other materials less well. On such scales r²SCAN's binding energies of gases were off from measurements by -0.1 to +0.1 eV for Sn, -1.2 to -0.3 eV for Ti, -1.1 to -0.3 eV for Cr, +0.3 to +0.4 eV for Fe and +0.2 to +0.9 eV for Co (at most 0.3%), and no other element was tested. A distance between such a line and another element's has that error too, and shifts between like compounds should be surer. On the molecules by which we chose the PAW files, r²SCAN's shifts differed on average from those of all-electron PySCF, whose whole core relaxes, by 0.03 eV for Sn (1%; 5 molecules; 0.17 eV in the final-state part alone), 0.04 eV for N (1%; 8 molecules; 0.02 eV in the final-state part alone), 0.05 eV for C (1%; 10 molecules; 0.03 eV in the final-state part alone), 0.04 eV for Hf (2%; 3 molecules; 0.25 eV in the final-state part alone) and 0.03 eV for O (2%; 8 molecules; 0.05 eV in the final-state part alone). In tests on a few insulators and semiconductors, a line moved by 0.03 eV on average and 0.16 at most with the holes twice as far apart, at the same coverage (21 holes, in PBEsol); by 0.03 eV on average and 0.10 at most with a thicker slab (9 holes, in PBEsol); by 0.01 eV on average and 0.08 at most with a finer k-mesh (15 holes, in PBEsol); by 0.03 eV on average and 0.13 at most with a cutoff of 600 eV and exact projectors (9 holes, in r²SCAN). Between our thin slabs of one compound, the distance of the substrate's own lines from each other varies by up to about 0.4 eV (0.7 in SrTiO₃). No shift of a surface species from a free molecule was checked against measurements, and such a one also has the error of the face's vacuum level. The lines are for this coverage, and include the field of the species in the other cells. In three PBEsol tests outside metals, a quarter of the coverage moved a line by 0.14 to 0.37 eV, or 14 to 27% of the species' change to the vacuum level. A line also depends on its structure: bonds 0.02 Å shorter moved one molecule's Hf 4f by 0.22 eV.", "substrate": {"about": "Its own lines are of a hole on one atom near the clean slab's middle, which is only 5 Å under its outermost atoms, moved by their initial-state shifts to the mean of that element's atoms there.", "binding_energy_eV": {"Hf 4f7/2": {"r²SCAN": 21.39, "HSE06": 21.39, "PBEsol": 21.0}, "O 1s": {"r²SCAN": 535.3, "HSE06": 535.31, "PBEsol": 535.4}}, "standard_deviation_of_those_atoms'_levels_in_r²SCAN_eV": {"Hf": 0.03, "O": 0.16}, "electronic_permittivity_in_the_slab's_middle_in_r²SCAN": 4.3, "change_of_the_vacuum_level_from_the_clean_face's_in_r²SCAN_eV": -0.89}, "lines": [{"line": "Sn 3d5/2", "atom": "Sn1", "which_is": "Sn in C8H25N4Sn, bonded to 4 N, and to 2 O of the surface", "atoms_like_it_with_itself": 1, "bond_lengths_ang": {"N": [2.08, 2.1, 2.14, 2.26], "surface O": [2.13, 2.43]}, "height_over_the_clean_face's_outermost_heavy_atom_ang": 1.9, "binding_energy_eV": {"r²SCAN": 491.63, "HSE06": 491.8, "PBEsol": 491.36}, "shifts": [{"from": "free Sn(NMe2)4's Sn bonded to 4 N", "eV": {"r²SCAN": 0.15, "HSE06": 0.22, "PBEsol": 0.03}, "initial-state_part_in_r²SCAN_eV": 1.15, "final-state_part_in_r²SCAN_eV": -1.0}], "in_r²SCAN": {"bader_charge_without_and_with_the_hole_e": [2.26, 2.47], "species'_gain_of_bader_electrons_with_the_hole": 0.24, "correction_for_the_hole's_images_already_included_eV": 3.58}}, {"line": "N 1s", "atom": "N2", "which_is": "N in C8H25N4Sn, bonded to 2 C and Sn, and to Hf of the surface", "atoms_like_it_with_itself": 1, "bond_lengths_ang": {"C": [1.47, 1.48], "Sn": [2.14], "surface Hf": [2.44]}, "height_over_the_clean_face's_outermost_heavy_atom_ang": 1.2, "binding_energy_eV": {"r²SCAN": 403.28, "HSE06": 403.39, "PBEsol": 403.42}, "shifts": [{"from": "free Sn(NMe2)4's N bonded to 2 C and Sn", "eV": {"r²SCAN": -0.1, "HSE06": -0.05, "PBEsol": -0.13}, "initial-state_part_in_r²SCAN_eV": 1.09, "final-state_part_in_r²SCAN_eV": -1.19}], "in_r²SCAN": {"bader_charge_without_and_with_the_hole_e": [-1.25, -1.2], "species'_gain_of_bader_electrons_with_the_hole": 0.21, "correction_for_the_hole's_images_already_included_eV": 3.51}}, {"line": "C 1s", "atom": "C3", "which_is": "C in C8H25N4Sn, bonded to 3 H and N", "atoms_like_it_with_itself": 8, "bond_lengths_ang": {"H": [1.09, 1.1, 1.11], "N": [1.44]}, "height_over_the_clean_face's_outermost_heavy_atom_ang": 4.8, "binding_energy_eV": {"r²SCAN": 290.92, "HSE06": 290.99, "PBEsol": 290.86}, "shifts": [{"from": "free Sn(NMe2)4's C bonded to 3 H and N", "eV": {"r²SCAN": -0.04, "HSE06": 0.01, "PBEsol": -0.09}, "initial-state_part_in_r²SCAN_eV": 0.84, "final-state_part_in_r²SCAN_eV": -0.88}], "in_r²SCAN": {"bader_charge_without_and_with_the_hole_e": [0.4, -0.73], "species'_gain_of_bader_electrons_with_the_hole": 0.15, "range_of_the_like_atoms'_initial-state_shifts_from_this_one_eV": [-0.52, 0.5], "correction_for_the_hole's_images_already_included_eV": 3.96}}, {"line": "N 1s", "atom": "N4", "which_is": "N in C8H25N4Sn, bonded to H, 2 C and Sn", "atoms_like_it_with_itself": 1, "bond_lengths_ang": {"H": [1.05], "C": [1.47, 1.47], "Sn": [2.26]}, "hydrogen_bonds": ["donated to O, 1.60 Å from the H"], "height_over_the_clean_face's_outermost_heavy_atom_ang": 1.8, "binding_energy_eV": {"r²SCAN": 404.91, "HSE06": 405.02, "PBEsol": 404.91}, "shifts": [{"from": "free Sn(NMe2)4's N bonded to 2 C and Sn", "eV": {"r²SCAN": 1.53, "HSE06": 1.58, "PBEsol": 1.36}, "initial-state_part_in_r²SCAN_eV": 2.33, "final-state_part_in_r²SCAN_eV": -0.8}], "in_r²SCAN": {"bader_charge_without_and_with_the_hole_e": [-1.27, -1.24], "species'_gain_of_bader_electrons_with_the_hole": 0.17, "correction_for_the_hole's_images_already_included_eV": 3.58}}, {"line": "N 1s", "atom": "N5", "which_is": "N in C8H25N4Sn, bonded to 2 C and Sn", "atoms_like_it_with_itself": 1, "bond_lengths_ang": {"C": [1.44, 1.44], "Sn": [2.08]}, "height_over_the_clean_face's_outermost_heavy_atom_ang": 3.7, "binding_energy_eV": {"r²SCAN": 403.02, "HSE06": 403.11, "PBEsol": 403.13}, "shifts": [{"from": "free Sn(NMe2)4's N bonded to 2 C and Sn", "eV": {"r²SCAN": -0.36, "HSE06": -0.33, "PBEsol": -0.42}, "initial-state_part_in_r²SCAN_eV": 0.49, "final-state_part_in_r²SCAN_eV": -0.85}], "in_r²SCAN": {"bader_charge_without_and_with_the_hole_e": [-1.3, -1.19], "species'_gain_of_bader_electrons_with_the_hole": 0.16, "correction_for_the_hole's_images_already_included_eV": 3.8}}, {"line": "N 1s", "atom": "N6", "which_is": "N in C8H25N4Sn, bonded to 2 C and Sn", "atoms_like_it_with_itself": 1, "bond_lengths_ang": {"C": [1.45, 1.46], "Sn": [2.1]}, "hydrogen_bonds": ["accepted from O, 1.95 Å from the H"], "height_over_the_clean_face's_outermost_heavy_atom_ang": 2.5, "binding_energy_eV": {"r²SCAN": 403.31, "HSE06": 403.4, "PBEsol": 403.44}, "shifts": [{"from": "free Sn(NMe2)4's N bonded to 2 C and Sn", "eV": {"r²SCAN": -0.07, "HSE06": -0.05, "PBEsol": -0.11}, "initial-state_part_in_r²SCAN_eV": 0.87, "final-state_part_in_r²SCAN_eV": -0.94}], "in_r²SCAN": {"bader_charge_without_and_with_the_hole_e": [-1.28, -1.19], "species'_gain_of_bader_electrons_with_the_hole": 0.17, "correction_for_the_hole's_images_already_included_eV": 3.65}}, {"line": "Hf 4f7/2", "atom": "Hf7", "which_is": "surface Hf bonded to 6 O, and to N of the species", "atoms_like_it_with_itself": 1, "bond_lengths_ang": {"O": [2.03, 2.08, 2.11, 2.12, 2.2, 2.23], "species N": [2.44]}, "height_over_the_clean_face's_outermost_heavy_atom_ang": -1.1, "binding_energy_eV": {"r²SCAN": 21.46, "HSE06": 21.48, "PBEsol": 21.04}, "shifts": [{"from": "the substrate's own line", "eV": {"r²SCAN": 0.06, "HSE06": 0.09, "PBEsol": 0.03}, "initial-state_part_in_r²SCAN_eV": 0.02, "final-state_part_in_r²SCAN_eV": 0.04}], "in_r²SCAN": {"bader_charge_without_and_with_the_hole_e": [2.63, 2.75], "correction_for_the_hole's_images_already_included_eV": 3.29}}, {"line": "O 1s", "atom": "O8", "which_is": "surface O bonded to 2 Hf, and to Sn of the species", "atoms_like_it_with_itself": 1, "bond_lengths_ang": {"Hf": [2.08, 2.08], "species Sn": [2.13]}, "height_over_the_clean_face's_outermost_heavy_atom_ang": -0.1, "binding_energy_eV": {"r²SCAN": 535.15, "HSE06": 535.15, "PBEsol": 535.22}, "shifts": [{"from": "the substrate's own line", "eV": {"r²SCAN": -0.15, "HSE06": -0.16, "PBEsol": -0.18}, "initial-state_part_in_r²SCAN_eV": -0.14, "final-state_part_in_r²SCAN_eV": -0.01}], "in_r²SCAN": {"bader_charge_without_and_with_the_hole_e": [-1.28, -0.79], "correction_for_the_hole's_images_already_included_eV": 3.35}}, {"line": "O 1s", "atom": "O9", "which_is": "surface O bonded to 2 Hf", "atoms_like_it_with_itself": 1, "bond_lengths_ang": {"Hf": [1.99, 2.03]}, "hydrogen_bonds": ["accepted from N, 1.60 Å from the H"], "height_over_the_clean_face's_outermost_heavy_atom_ang": -0.8, "binding_energy_eV": {"r²SCAN": 534.48, "HSE06": 534.45, "PBEsol": 534.61}, "shifts": [{"from": "the substrate's own line", "eV": {"r²SCAN": -0.82, "HSE06": -0.86, "PBEsol": -0.79}, "initial-state_part_in_r²SCAN_eV": -0.81, "final-state_part_in_r²SCAN_eV": -0.01}], "in_r²SCAN": {"bader_charge_without_and_with_the_hole_e": [-1.28, -0.77], "correction_for_the_hole's_images_already_included_eV": 3.28}}, {"line": "O 1s", "atom": "O10", "which_is": "surface O bonded to H and 2 Hf, and to Sn of the species", "atoms_like_it_with_itself": 1, "bond_lengths_ang": {"H": [0.97], "Hf": [2.2, 2.44], "species Sn": [2.43]}, "height_over_the_clean_face's_outermost_heavy_atom_ang": 0.3, "binding_energy_eV": {"r²SCAN": 536.65, "HSE06": 536.65, "PBEsol": 536.61}, "shifts": [{"from": "the substrate's own line", "eV": {"r²SCAN": 1.35, "HSE06": 1.34, "PBEsol": 1.21}, "initial-state_part_in_r²SCAN_eV": 0.66, "final-state_part_in_r²SCAN_eV": 0.69}], "in_r²SCAN": {"bader_charge_without_and_with_the_hole_e": [-1.34, -0.85], "correction_for_the_hole's_images_already_included_eV": 3.38}}], "agreement_of_the_functionals": {"shifts_whose_sign_they_agree_on": 5, "shifts_whose_sign_they_disagree_on": 0, "other_shifts_within_0.1_eV_of_zero_in_one_or_more": 5, "their_mean_span": "0.10 eV, or 22% of the shifts' mean size"}, "clean_face's_top_atoms'_binding_energies_in_r²SCAN_eV": ["O bonded to H and 2 Hf, 0.0 Å deep: 536.45", "Hf bonded to 6 O, 1.2 Å deep: 21.38", "Hf bonded to 7 O, 1.5 Å deep: 21.54", "O bonded to 2 Hf, 0.3 Å deep: 534.67", "O bonded to 3 Hf, 1.7 Å deep: 535.20", "O bonded to 4 Hf, 2.8 Å deep: 535.68", "O bonded to H and 2 Hf, 0.7 Å deep: 536.60"], "structure": {"about": "In Å, with z along the outward normal. The atoms with lines are numbered, and the rest of the species and the slab's nearest atoms follow.", "cell_ang": [[10.179, 0.0, 0.0], [0.0, 10.368, 0.0], [0.0, 0.0, 27.0]], "atoms": ["Sn1 0.00 0.00 0.00", "N2 2.03 0.12 -0.67", "C3 -0.43 -0.45 2.97", "N4 -2.02 -1.01 -0.06", "N5 0.37 -0.89 1.84", "N6 -0.35 1.98 0.61", "Hf7 1.27 -0.38 -2.93", "O8 -0.29 0.64 -2.01", "O9 -2.16 -1.56 -2.64", "O10 0.33 -1.83 -1.57", "H -2.10 -1.17 -1.10", "C 2.92 -0.84 0.00", "C 2.60 1.46 -0.39", "H 2.89 -0.70 1.09", "H 3.94 -0.69 -0.34", "H 2.64 -1.86 -0.23", "H 2.57 1.69 0.68", "H 2.08 2.23 -0.94", "H 3.65 1.46 -0.69", "C -3.19 -0.28 0.45", "C -1.98 -2.36 0.53", "H -3.38 0.61 -0.16", "H -3.03 0.03 1.48", "H -4.08 -0.91 0.39", "H -2.91 -2.89 0.29", "H -1.14 -2.92 0.12", "H -1.89 -2.30 1.61", "C 0.29 2.49 1.81", "C -1.64 2.62 0.43", "H -0.40 2.58 2.65", "H 1.11 1.83 2.13", "H 0.71 3.49 1.62", "H -2.34 2.43 1.26", "H -2.11 2.30 -0.50", "H -1.52 3.71 0.35", "C 0.90 -2.21 2.07", "H 1.31 -2.65 1.16", "H 0.13 -2.91 2.45", "H 1.71 -2.20 2.82", "H -0.96 0.47 2.74", "H 0.19 -0.27 3.86", "H -1.19 -1.20 3.27", "H 0.79 -2.64 -1.31", "H 0.26 2.89 -1.00", "H 3.69 -0.83 -2.29", "Hf -0.95 -2.98 -3.30", "O 2.45 1.14 -3.58", "Hf -3.82 -0.50 -3.14", "Hf -0.88 2.12 -3.35", "O 0.65 -1.88 -4.29", "O 3.09 -1.44 -2.77", "O -5.17 0.61 -2.19", "O 0.34 3.21 -1.92", "O 0.17 0.63 -4.59", "H -4.17 -2.72 -1.58", "H 6.06 2.50 -1.53", "O 3.06 3.79 -2.63", "O -2.08 3.75 -2.55", "O -4.74 -2.01 -1.89", "H -1.45 4.36 -2.13", "O -0.08 -4.40 -2.10", "O 5.47 3.17 -1.87", "Hf 4.25 2.08 -3.34", "O -1.64 -2.37 -5.28", "O -2.61 -4.15 -3.67", "O -2.64 1.12 -3.62"]}, "run_times": ["the ground state of a slab in VASP, in PBEsol and then r²SCAN and then HSE06, with its answer to a field (157 atoms): 3,054 s on 16 vCPUs (AMD EPYC).", "a core hole of a slab in VASP, in PBEsol and then r²SCAN and then HSE06, 10 runs (157 atoms): 1,451 to 2,831 s each on 16 vCPUs (AMD EPYC, Intel Xeon)."]}